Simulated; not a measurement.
{"formula": "BaMn3Ge2", "space_group": "P6_3/mmc", "property": "electric field gradients and quadrupole couplings", "method": {"name": "r²SCAN", "program": "dft", "known_error": "In our tests on 74 crystals, none a known magnet or with a U, 83 quadrupole couplings lay typically 10% from the measured ones, but small ones can be far off, and in four salts with nearly degenerate d orbitals Fe's Mössbauer splittings were mostly 1.6 to 3 times too large."}, "notes": ["The gradients are for atoms at rest. Vzz is the tensor's principal value of largest size. A coupling is the size of eQVzz/h, for the isotope's tabulated quadrupole moment Q (Stone, IAEA, INDC(NDS)-0833, 2021). A site's number counts its element's sites in the structure's order.", "The gradients are those of the magnetic state, whose order, uneven filling of the orbitals or slight distortion can give a site a gradient or an asymmetry that the structure's symmetry forbids. Where it makes a site's atoms differ, the largest is given. An NQR line leaves out the hyperfine field of that order, which would split it.", "The remaining notes are on the crystal's structure and ground state.", "r²SCAN can give a metal moments that are too large, or that the real one lacks, and can choose the wrong order.", "r²SCAN's large moments on Mn made several metals' volumes over 5% too large in our tests."], "caution": "Some of these results are doubtful; see the notes after them.", "structure": {"cell": {"a": 4.349, "c": 15.722}, "sites": [["Ba", "2b", 0, 0, 0.25], ["Mn", "2a", 0, 0, 0], ["Mn", "4f", "1/3", "2/3", 0.0651], ["Ge", "4f", "1/3", "2/3", 0.6032]], "relaxed_in": "r²SCAN", "starting_structure": "a guess, made by putting other elements into a known structure and scaling its cell"}, "values": {"sites": {"Ba": {"Vzz_1e21_V_per_m2": -8.4, "asymmetry": 0.0, "isotope": "137Ba", "quadrupole_coupling_size_MHz": 47.9, "highest_NQR_line_MHz": 24.0}, "Mn1": {"Vzz_1e21_V_per_m2": 2.69, "asymmetry": 0.0, "Vzz_axis": "along c", "isotope": "55Mn", "quadrupole_coupling_size_MHz": 21.5, "highest_NQR_line_MHz": 6.44}, "Mn2": {"Vzz_1e21_V_per_m2": 2.74, "asymmetry": 0.0, "Vzz_axis": "along c (towards a neighbouring Ge)", "isotope": "55Mn", "quadrupole_coupling_size_MHz": 21.9, "highest_NQR_line_MHz": 6.56}, "Ge": {"Vzz_1e21_V_per_m2": 1.62, "asymmetry": 0.0, "isotope": "73Ge", "quadrupole_coupling_size_MHz": 7.66, "highest_NQR_line_MHz": 1.28}}}, "ground_state": {"method": "r²SCAN", "program": "dft", "energy_above_hull_meV_per_atom": 38, "magnetic_order": "ferrimagnetic", "kind_of_order_is_decided_in_this_method": false}, "notes_on_the_results": {"notes": ["By Löwdin's projections, Mn1's d orbitals hold 5.52 electrons, and dxy + dx²−y² − (dxz + dyz)/2 − dz² is +0.05, with z along the axis of Vzz; Mn2's d orbitals hold 5.53 electrons, and dxy + dx²−y² − (dxz + dyz)/2 − dz² is +0.07, with z along the axis of Vzz. These counts move charge from anions to cations, so they compare only between sites with like neighbours, and to about 0.03 electron. A positive imbalance makes Vzz more positive, but uneven p orbitals, which aren't counted, often outweigh it.", "At Ba and Ge, a coarser mesh of k-points may change the gradient by up to a quarter, or by 0.04 × 10²¹ V/m² where it is small.", "The remaining notes are on the crystal's structure and ground state.", "The magnetic order is undecided, since the lowest states are too close to rank with confidence."]}, "run_times": {"this_property": ["r²SCAN single point with electric field gradients, 2 runs (12 atoms, spin-polarised): 32 s (576 k-points) and 39 s (900 k-points) on 16 vCPUs (AMD EPYC).", "r²SCAN single point (12 atoms, 576 k-points, spin-polarised): 42 s on 16 vCPUs (AMD EPYC).", "Together these used 30 vCPU-minutes."]}}